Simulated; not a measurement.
{"material": "amorphous Zr₀.₆Ge₀.₄O₂ on Si", "family": "amorphous insulators on silicon, germanium and other cubic channels", "design": {"channel": "Si", "host": "Zr", "guest": "Ge", "share": 0.4, "nitrogen": 0}, "what": "one periodic stack of amorphous Zr₀.₆Ge₀.₄O₂ and Si(001), with two interfaces", "formula": "Zr24Ge16O96Si88", "method": "A stack is periodic, with two abrupt interfaces on Si(001), and has no native oxide, interlayer, hydrogen or fixed charge. The insulator has just enough extra anions to take the electrons of the faces' cut bonds. The insulator was melted and quenched between the faces by the learned potential PET-MAD, with every mass set to 25 u, under restraints that keep the channel whole, its back bonds free of anions, the anions apart and the film unpolarised. Then r²SCAN relaxed it for up to about eight steps at one k-point, with the channel's inner planes held, and lined up the two sides by the potentials at their atoms. The insulator's edges are medians over 6 cells of the glass alone, which PET-MAD quenched and r²SCAN relaxed. They are from PBE0 with 1/ε∞ of exact exchange, in one snapshot of PET-MAD's zero-point and 300 K vibrations. The channel's edges are HSE06's at r²SCAN's lattice, with the valence edge raised as spin–orbit coupling raises r²SCAN's. The code is our DFT code, but for the channel's lattice and spin–orbit shift and the glass's ε∞, which are VASP's.", "check_against_measurements": {"summary": "This method failed its check, against internal photoemission from one group on 12 channels and photoemission from seven groups on silicon. Between channels, a change in the insulator's conduction edge over the channel's valence edge was 0.68 eV off (root mean square), where 0.5 was allowed and predicting no change gives 0.70. A change of insulator was 0.69 eV off for electrons, against 0.64, and 0.87 for holes, against 0.92. Without silica, both were about twice as far off as predicting no change. Against internal photoemission, the conduction edges of insulators other than silica lay 0.5 eV too low on silicon, on average, and 0.5 eV too high on germanium. Barriers for holes were 0.7 eV too high on average, and Al₂O₃'s and HfO₂'s on silicon 0.9 to 2.3 eV too high. Nine of the alloy channels weren't compared, SiGe among them. The channel's gap, which the barrier for electrons subtracts, is unchecked, as are the density, the permittivity and the bonds.", "properties": {}}, "caveats": ["The potential feels no long-range field, and it sets where the ions near the interface end up, and so the interface's dipole. Melting eight pairs again in r²SCAN moved their mean barriers by up to 0.7 eV, and the standard errors leave that out.", "A stack has a gap if r²SCAN gives it over 0.3 eV at its one k-point. The others are averaged in, and the mean is unsound if they are the majority.", "By our own rule, a cell is partly crystallised if its cations' strongest Bragg peak is over half a perfect crystal's. Glassy ones have 0.15 to 0.4 of it, and some lie between.", "The hybrid's gaps of these glasses can miss those of real films by about 2 eV either way. Silica's is 9.9 eV against a measured 8.9 (Afanas'ev and Stesmans, 2000)."], "why_null": "On silicon, melts by this potential put the conduction edges of Al₂O₃, AlN and ZrO₂ 0.9 to 1.7 eV below those from internal photoemission, so such melts' barriers are left null where the cations are mostly Al or mostly Zr.", "against_photoemission": "This very pair wasn't compared. In the check's ZrO₂ on Si, the insulator's conduction edge over the channel's valence edge is 0.57 eV below the median of 3 series of measurements (whose values span 1.0 eV), and the barrier for holes is 0.30 eV above the median of 3 series of measurements (whose values span 0.6 eV). This design may miss by another amount.", "this_stack": {"electron_barrier_ev": null, "hole_barrier_ev": null, "r2scan_gap_at_one_k_point_ev": 1.246}, "mean_of_all_stacks": {"electron_barrier_ev": null, "hole_barrier_ev": null, "percent_with_a_gap": 60.0}, "partly_crystallised": false, "strongest_bragg_peak_of_the_cations": 0.233, "mean_atom_of_the_channel_faces": {"bonds_to_insulator_anions": 2.0, "bonds_to_insulator_cations": 0.0, "bonds_along_the_face": 0.0, "share_with_under_four_bonds": 0.0}, "largest_force_left_ev_angstrom": 0.336, "quench_ps": 13.8, "structure_from_learned_potential": {"lattice_angstrom": [[10.88, 0.0, 0.0], [0.0, 10.88, 0.0], [0.0, 0.0, 32.452]], "sites_fractional": [["Si", 0.9828, 0.9817, 0.4233], ["Si", 0.2571, 0.2758, 0.4118], ["Si", 0.9703, 0.481, 0.4242], ["Si", 0.2723, 0.7644, 0.4194], ["Si", 0.4675, 0.9837, 0.4228], ["Si", 0.7713, 0.262, 0.4162], ["Si", 0.4734, 0.4715, 0.4209], ["Si", 0.7607, 0.7897, 0.4204], ["Si", 0.116, 0.391, 0.3757], ["Si", 0.3687, 0.1236, 0.377], ["Si", 0.1238, 0.8723, 0.3801], ["Si", 0.3813, 0.6248, 0.378], ["Si", 0.6233, 0.3729, 0.3782], ["Si", 0.8872, 0.1263, 0.377], ["Si", 0.6198, 0.8899, 0.3782], ["Si", 0.8663, 0.6302, 0.3825], ["Si", 0.0041, 0.2532, 0.3345], ["Si", 0.245, 0.9974, 0.3358], ["Si", 0.998, 0.7468, 0.3377], ["Si", 0.2512, 0.5072, 0.3351], ["Si", 0.4999, 0.2468, 0.3358], ["Si", 0.7522, 0.006, 0.3359], ["Si", 0.5046, 0.7525, 0.3362], ["Si", 0.7479, 0.5025, 0.3372], ["Si", 0.125, 0.125, 0.2933], ["Si", 0.375, 0.375, 0.2933], ["Si", 0.125, 0.625, 0.2933], ["Si", 0.375, 0.875, 0.2933], ["Si", 0.625, 0.125, 0.2933], ["Si", 0.875, 0.375, 0.2933], ["Si", 0.625, 0.625, 0.2933], ["Si", 0.875, 0.875, 0.2933], ["Si", 0.0, 0.0, 0.2514], ["Si", 0.25, 0.25, 0.2514], ["Si", 0.0, 0.5, 0.2514], ["Si", 0.25, 0.75, 0.2514], ["Si", 0.5, 0.0, 0.2514], ["Si", 0.75, 0.25, 0.2514], ["Si", 0.5, 0.5, 0.2514], ["Si", 0.75, 0.75, 0.2514], ["Si", 0.125, 0.375, 0.2095], ["Si", 0.375, 0.125, 0.2095], ["Si", 0.125, 0.875, 0.2095], ["Si", 0.375, 0.625, 0.2095], ["Si", 0.625, 0.375, 0.2095], ["Si", 0.875, 0.125, 0.2095], ["Si", 0.625, 0.875, 0.2095], ["Si", 0.875, 0.625, 0.2095], ["Si", 0.0, 0.25, 0.1676], ["Si", 0.25, 0.0, 0.1676], ["Si", 0.0, 0.75, 0.1676], ["Si", 0.25, 0.5, 0.1676], ["Si", 0.5, 0.25, 0.1676], ["Si", 0.75, 0.0, 0.1676], ["Si", 0.5, 0.75, 0.1676], ["Si", 0.75, 0.5, 0.1676], ["Si", 0.125, 0.125, 0.1257], ["Si", 0.375, 0.375, 0.1257], ["Si", 0.125, 0.625, 0.1257], ["Si", 0.375, 0.875, 0.1257], ["Si", 0.625, 0.125, 0.1257], ["Si", 0.875, 0.375, 0.1257], ["Si", 0.625, 0.625, 0.1257], ["Si", 0.875, 0.875, 0.1257], ["Si", 0.0004, 0.9992, 0.0817], ["Si", 0.2526, 0.2419, 0.0844], ["Si", 0.0115, 0.4915, 0.0837], ["Si", 0.2493, 0.7471, 0.0786], ["Si", 0.5042, 0.9952, 0.0846], ["Si", 0.7492, 0.2511, 0.0854], ["Si", 0.4991, 0.5052, 0.0824], ["Si", 0.7552, 0.7486, 0.0811], ["Si", 0.1361, 0.3618, 0.0401], ["Si", 0.3748, 0.1135, 0.0433], ["Si", 0.125, 0.8818, 0.0354], ["Si", 0.3784, 0.616, 0.0336], ["Si", 0.6327, 0.3813, 0.0437], ["Si", 0.8647, 0.1248, 0.0424], ["Si", 0.6289, 0.8821, 0.0392], ["Si", 0.8898, 0.6157, 0.0422], ["Si", 0.984, 0.2536, 0.0022], ["Si", 0.2898, 0.9743, 0.9923], ["Si", 0.9936, 0.7499, 0.9964], ["Si", 0.2867, 0.4422, 0.9929], ["Si", 0.5001, 0.251, 0.009], ["Si", 0.707, 0.0514, 0.9963], ["Si", 0.4997, 0.7659, 0.9962], ["Si", 0.7876, 0.4691, 0.0], ["O", 0.2139, 0.4603, 0.95], ["Ge", 0.2297, 0.8463, 0.5857], ["O", 0.9032, 0.0323, 0.6948], ["O", 0.2796, 0.727, 0.5517], ["O", 0.0809, 0.9082, 0.5889], ["O", 0.6475, 0.4057, 0.5808], ["Ge", 0.4076, 0.0452, 0.7827], ["Zr", 0.4593, 0.711, 0.5904], ["O", 0.3238, 0.1511, 0.8583], ["O", 0.2625, 0.8468, 0.8803], ["O", 0.716, 0.8277, 0.8903], ["O", 0.7074, 0.3273, 0.5086], ["O", 0.7938, 0.4265, 0.6402], ["O", 0.4681, 0.2842, 0.5174], ["Zr", 0.7588, 0.6935, 0.9317], ["O", 0.7472, 0.5252, 0.9562], ["Ge", 0.6933, 0.706, 0.5113], ["O", 0.8451, 0.9785, 0.7892], ["O", 0.6224, 0.2866, 0.8669], ["O", 0.7586, 0.5132, 0.8645], ["O", 0.0785, 0.8041, 0.8284], ["Ge", 0.1737, 0.179, 0.8363], ["Zr", 0.3075, 0.3076, 0.5494], ["O", 0.9464, 0.1915, 0.6225], ["O", 0.5377, 0.0156, 0.8988], ["O", 0.8007, 0.7675, 0.7259], ["O", 0.3581, 0.2853, 0.7252], ["O", 0.8353, 0.7467, 0.8232], ["O", 0.9271, 0.6733, 0.8908], ["O", 0.3371, 0.9648, 0.5755], ["O", 0.8411, 0.9336, 0.6156], ["O", 0.763, 0.025, 0.9496], ["O", 0.7157, 0.1385, 0.7422], ["O", 0.2362, 0.9986, 0.6513], ["Ge", 0.6918, 0.9785, 0.9033], ["O", 0.3383, 0.4011, 0.871], ["Ge", 0.3448, 0.0682, 0.6179], ["O", 0.8201, 0.2895, 0.8156], ["O", 0.8663, 0.2898, 0.7003], ["O", 0.0397, 0.8679, 0.6722], ["Zr", 0.5743, 0.4549, 0.5244], ["O", 0.7484, 0.5557, 0.5081], ["Zr", 0.8777, 0.4099, 0.5119], ["O", 0.0505, 0.0754, 0.8405], ["O", 0.5549, 0.6602, 0.5368], ["O", 0.0362, 0.0273, 0.4683], ["O", 0.3706, 0.8715, 0.4329], ["O", 0.3633, 0.37, 0.4282], ["Zr", 0.6636, 0.0011, 0.6059], ["O", 0.8733, 0.8822, 0.434], ["O", 0.201, 0.1679, 0.5288], ["O", 0.4535, 0.0258, 0.7315], ["O", 0.5071, 0.0433, 0.4663], ["O", 0.0038, 0.4595, 0.8507], ["Zr", 0.1841, 0.2376, 0.74], ["O", 0.4961, 0.4284, 0.798], ["O", 0.0401, 0.477, 0.6447], ["Ge", 0.5363, 0.4478, 0.6156], ["Ge", 0.3991, 0.4126, 0.6958], ["Ge", 0.4648, 0.5703, 0.776], ["O", 0.2437, 0.8465, 0.7487], ["O", 0.5128, 0.1573, 0.8021], ["Ge", 0.8917, 0.5919, 0.8427], ["O", 0.4018, 0.3428, 0.9843], ["O", 0.4933, 0.0633, 0.6388], ["Zr", 0.8462, 0.8533, 0.6772], ["Zr", 0.4613, 0.3078, 0.8406], ["O", 0.1156, 0.1635, 0.6905], ["Zr", 0.9767, 0.3823, 0.7923], ["Ge", 0.7708, 0.3504, 0.8647], ["Zr", 0.607, 0.162, 0.5005], ["O", 0.2705, 0.4491, 0.6659], ["O", 0.4388, 0.545, 0.7229], ["Ge", 0.8762, 0.1547, 0.7289], ["O", 0.1469, 0.6523, 0.6995], ["Zr", 0.7038, 0.0958, 0.8068], ["O", 0.6735, 0.9394, 0.6774], ["Ge", 0.8278, 0.27, 0.6482], ["Zr", 0.2551, 0.7936, 0.8093], ["Zr", 0.3589, 0.995, 0.8917], ["Zr", 0.9352, 0.912, 0.8393], ["Zr", 0.1604, 0.6145, 0.5109], ["O", 0.3141, 0.2183, 0.6042], ["O", 0.5114, 0.3595, 0.6606], ["O", 0.1165, 0.251, 0.8847], ["O", 0.009, 0.5163, 0.4724], ["O", 0.5873, 0.6712, 0.7796], ["O", 0.677, 0.7586, 0.4611], ["O", 0.0984, 0.4131, 0.7331], ["O", 0.8885, 0.3631, 0.9889], ["O", 0.5969, 0.1535, 0.9857], ["O", 0.0245, 0.1729, 0.9622], ["O", 0.0288, 0.7014, 0.5401], ["Ge", 0.1315, 0.4987, 0.6878], ["O", 0.9919, 0.9352, 0.9001], ["O", 0.2111, 0.4494, 0.5277], ["O", 0.6565, 0.0755, 0.5513], ["O", 0.1785, 0.6189, 0.8766], ["O", 0.8627, 0.3741, 0.4364], ["O", 0.5887, 0.7288, 0.9582], ["O", 0.3911, 0.8644, 0.9817], ["O", 0.1718, 0.2261, 0.4485], ["O", 0.2175, 0.6929, 0.4592], ["O", 0.5191, 0.5066, 0.4662], ["O", 0.273, 0.0305, 0.9458], ["Zr", 0.0465, 0.0557, 0.6485], ["O", 0.7802, 0.8096, 0.5394], ["O", 0.8651, 0.7809, 0.9708], ["Zr", 0.5867, 0.086, 0.6946], ["O", 0.0952, 0.7156, 0.9612], ["Zr", 0.2091, 0.8157, 0.6899], ["O", 0.3802, 0.932, 0.8201], ["O", 0.882, 0.6805, 0.6242], ["O", 0.5692, 0.848, 0.5977], ["O", 0.2977, 0.7695, 0.6302], ["O", 0.7004, 0.1693, 0.646], ["Zr", 0.9765, 0.1363, 0.9047], ["Ge", 0.0915, 0.1655, 0.4903], ["Ge", 0.9078, 0.5173, 0.6181], ["O", 0.6151, 0.9427, 0.7954], ["O", 0.422, 0.4634, 0.5742], ["O", 0.7864, 0.0533, 0.8652], ["O", 0.7151, 0.169, 0.4497], ["O", 0.1585, 0.3121, 0.8046], ["O", 0.8589, 0.2747, 0.9011], ["O", 0.9892, 0.1983, 0.7635], ["O", 0.8966, 0.543, 0.789], ["Zr", 0.1002, 0.7623, 0.9017], ["O", 0.926, 0.4724, 0.567], ["O", 0.2544, 0.1111, 0.7822], ["Zr", 0.1752, 0.4434, 0.8901], ["Zr", 0.9236, 0.7977, 0.5764], ["Zr", 0.7165, 0.795, 0.7796], ["O", 0.9683, 0.2541, 0.5057], ["O", 0.3353, 0.6367, 0.7984], ["O", 0.535, 0.6027, 0.631]]}, "structure_after_r2scan": {"lattice_angstrom": [[10.88, 0.0, 0.0], [0.0, 10.88, 0.0], [0.0, 0.0, 32.452]], "sites_fractional": [["Si", 0.9795, 0.9738, 0.4227], ["Si", 0.258, 0.2738, 0.4123], ["Si", 0.966, 0.4794, 0.4206], ["Si", 0.2703, 0.7631, 0.4195], ["Si", 0.4642, 0.9812, 0.4224], ["Si", 0.7676, 0.2586, 0.4159], ["Si", 0.4763, 0.4657, 0.4223], ["Si", 0.7589, 0.7821, 0.4214], ["Si", 0.116, 0.3864, 0.3758], ["Si", 0.3675, 0.1221, 0.3771], ["Si", 0.1221, 0.8692, 0.3798], ["Si", 0.382, 0.6218, 0.3801], ["Si", 0.6213, 0.3699, 0.3781], ["Si", 0.8854, 0.1227, 0.3779], ["Si", 0.6181, 0.8855, 0.3797], ["Si", 0.8636, 0.6292, 0.3811], ["Si", 0.002, 0.25, 0.3346], ["Si", 0.2439, 0.9962, 0.3357], ["Si", 0.997, 0.7459, 0.3369], ["Si", 0.2513, 0.5063, 0.3356], ["Si", 0.4979, 0.2451, 0.3354], ["Si", 0.7498, 0.0028, 0.3363], ["Si", 0.5028, 0.7501, 0.3367], ["Si", 0.746, 0.4996, 0.3366], ["Si", 0.125, 0.125, 0.2933], ["Si", 0.375, 0.375, 0.2933], ["Si", 0.125, 0.625, 0.2933], ["Si", 0.375, 0.875, 0.2933], ["Si", 0.625, 0.125, 0.2933], ["Si", 0.875, 0.375, 0.2933], ["Si", 0.625, 0.625, 0.2933], ["Si", 0.875, 0.875, 0.2933], ["Si", 0.0, 0.0, 0.2514], ["Si", 0.25, 0.25, 0.2514], ["Si", 0.0, 0.5, 0.2514], ["Si", 0.25, 0.75, 0.2514], ["Si", 0.5, 0.0, 0.2514], ["Si", 0.75, 0.25, 0.2514], ["Si", 0.5, 0.5, 0.2514], ["Si", 0.75, 0.75, 0.2514], ["Si", 0.125, 0.375, 0.2095], ["Si", 0.375, 0.125, 0.2095], ["Si", 0.125, 0.875, 0.2095], ["Si", 0.375, 0.625, 0.2095], ["Si", 0.625, 0.375, 0.2095], ["Si", 0.875, 0.125, 0.2095], ["Si", 0.625, 0.875, 0.2095], ["Si", 0.875, 0.625, 0.2095], ["Si", 0.0, 0.25, 0.1676], ["Si", 0.25, 0.0, 0.1676], ["Si", 0.0, 0.75, 0.1676], ["Si", 0.25, 0.5, 0.1676], ["Si", 0.5, 0.25, 0.1676], ["Si", 0.75, 0.0, 0.1676], ["Si", 0.5, 0.75, 0.1676], ["Si", 0.75, 0.5, 0.1676], ["Si", 0.125, 0.125, 0.1257], ["Si", 0.375, 0.375, 0.1257], ["Si", 0.125, 0.625, 0.1257], ["Si", 0.375, 0.875, 0.1257], ["Si", 0.625, 0.125, 0.1257], ["Si", 0.875, 0.375, 0.1257], ["Si", 0.625, 0.625, 0.1257], ["Si", 0.875, 0.875, 0.1257], ["Si", 0.9988, 0.0009, 0.0821], ["Si", 0.2507, 0.2434, 0.0849], ["Si", 0.0098, 0.4935, 0.084], ["Si", 0.2485, 0.7475, 0.0785], ["Si", 0.5029, 0.9965, 0.0847], ["Si", 0.7475, 0.2532, 0.0858], ["Si", 0.4985, 0.5064, 0.0827], ["Si", 0.7533, 0.7512, 0.0817], ["Si", 0.1344, 0.3644, 0.0409], ["Si", 0.3725, 0.1154, 0.0441], ["Si", 0.1206, 0.8825, 0.0357], ["Si", 0.3792, 0.6183, 0.0334], ["Si", 0.6312, 0.3837, 0.0439], ["Si", 0.8641, 0.1278, 0.0431], ["Si", 0.6287, 0.8847, 0.0391], ["Si", 0.8864, 0.6191, 0.0433], ["Si", 0.9804, 0.2599, 0.0036], ["Si", 0.2846, 0.9767, 0.9948], ["Si", 0.9862, 0.7521, 0.9971], ["Si", 0.2862, 0.4451, 0.9954], ["Si", 0.4975, 0.2534, 0.0103], ["Si", 0.7052, 0.0568, 0.9983], ["Si", 0.4975, 0.7722, 0.9963], ["Si", 0.7853, 0.4753, 0.0016], ["O", 0.2103, 0.4656, 0.9528], ["Ge", 0.219, 0.8439, 0.5854], ["O", 0.8927, 0.0646, 0.695], ["O", 0.2626, 0.7176, 0.5539], ["O", 0.0711, 0.9048, 0.5912], ["O", 0.6071, 0.3656, 0.5859], ["Ge", 0.4266, 0.0573, 0.7855], ["Zr", 0.437, 0.6856, 0.5918], ["O", 0.3153, 0.1631, 0.8637], ["O", 0.2539, 0.859, 0.8796], ["O", 0.7303, 0.8516, 0.8882], ["O", 0.7094, 0.321, 0.5142], ["O", 0.8104, 0.4207, 0.6161], ["O", 0.4636, 0.2789, 0.5175], ["Zr", 0.7491, 0.7006, 0.931], ["O", 0.7462, 0.5366, 0.9578], ["Ge", 0.685, 0.6974, 0.5143], ["O", 0.8211, 0.9805, 0.7938], ["O", 0.6033, 0.3264, 0.8802], ["O", 0.7531, 0.5358, 0.8696], ["O", 0.0649, 0.8217, 0.8287], ["Ge", 0.1665, 0.1842, 0.8389], ["Zr", 0.2975, 0.3068, 0.545], ["O", 0.9453, 0.1853, 0.6183], ["O", 0.5302, 0.0209, 0.9013], ["O", 0.774, 0.7846, 0.726], ["O", 0.3422, 0.3181, 0.7366], ["O", 0.8161, 0.7526, 0.8207], ["O", 0.922, 0.7047, 0.8865], ["O", 0.3208, 0.9664, 0.5744], ["O", 0.8122, 0.9086, 0.6196], ["O", 0.7614, 0.0351, 0.9508], ["O", 0.7035, 0.1734, 0.7406], ["O", 0.2301, 0.0071, 0.6518], ["Ge", 0.6862, 0.9964, 0.9048], ["O", 0.3175, 0.4151, 0.8713], ["Ge", 0.3321, 0.0727, 0.6152], ["O", 0.7954, 0.3084, 0.8209], ["O", 0.8502, 0.3198, 0.6886], ["O", 0.0242, 0.8921, 0.6765], ["Zr", 0.5737, 0.4452, 0.5274], ["O", 0.7487, 0.549, 0.518], ["Zr", 0.8791, 0.4018, 0.5071], ["O", 0.0373, 0.0864, 0.8427], ["O", 0.5457, 0.6464, 0.5393], ["O", 0.0375, 0.0177, 0.4675], ["O", 0.3667, 0.8708, 0.4344], ["O", 0.3638, 0.3671, 0.4299], ["Zr", 0.6389, 0.9802, 0.6058], ["O", 0.8698, 0.8763, 0.4357], ["O", 0.1892, 0.1627, 0.5303], ["O", 0.445, 0.0758, 0.7316], ["O", 0.5055, 0.0414, 0.4661], ["O", 0.9896, 0.4748, 0.8533], ["Zr", 0.1774, 0.249, 0.7458], ["O", 0.4924, 0.4504, 0.8061], ["O", 0.0495, 0.4539, 0.6427], ["Ge", 0.501, 0.4254, 0.6187], ["Ge", 0.3936, 0.4302, 0.7032], ["Ge", 0.4541, 0.5874, 0.7822], ["O", 0.2315, 0.852, 0.7466], ["O", 0.516, 0.1782, 0.8098], ["Ge", 0.8813, 0.6073, 0.8425], ["O", 0.3991, 0.3443, 0.9849], ["O", 0.4807, 0.0672, 0.636], ["Zr", 0.8274, 0.8915, 0.6823], ["Zr", 0.4527, 0.3256, 0.8473], ["O", 0.1138, 0.1821, 0.6935], ["Zr", 0.9616, 0.3927, 0.7957], ["Ge", 0.7554, 0.3708, 0.8717], ["Zr", 0.6025, 0.1556, 0.5014], ["O", 0.2723, 0.4733, 0.6716], ["O", 0.4505, 0.5583, 0.7284], ["Ge", 0.8559, 0.1982, 0.7225], ["O", 0.114, 0.6593, 0.6961], ["Zr", 0.7069, 0.1214, 0.8054], ["O", 0.6559, 0.9699, 0.68], ["Ge", 0.8211, 0.2733, 0.6366], ["Zr", 0.2403, 0.8133, 0.8084], ["Zr", 0.3507, 0.0046, 0.8945], ["Zr", 0.9097, 0.907, 0.8465], ["Zr", 0.1411, 0.6108, 0.5079], ["O", 0.3053, 0.2246, 0.603], ["O", 0.4915, 0.3456, 0.6683], ["O", 0.1066, 0.2627, 0.8861], ["O", 0.0036, 0.516, 0.469], ["O", 0.5665, 0.6986, 0.7869], ["O", 0.6807, 0.7395, 0.4627], ["O", 0.0877, 0.4233, 0.7345], ["O", 0.8872, 0.3708, 0.9895], ["O", 0.5944, 0.1566, 0.9867], ["O", 0.0196, 0.1805, 0.9629], ["O", 0.0125, 0.7206, 0.5314], ["Ge", 0.1203, 0.5022, 0.6881], ["O", 0.9835, 0.9474, 0.9028], ["O", 0.2192, 0.45, 0.52], ["O", 0.64, 0.0613, 0.5525], ["O", 0.166, 0.6288, 0.8799], ["O", 0.8571, 0.375, 0.4363], ["O", 0.5827, 0.7431, 0.9555], ["O", 0.386, 0.8682, 0.9826], ["O", 0.1801, 0.222, 0.4509], ["O", 0.2127, 0.6938, 0.4601], ["O", 0.5285, 0.4921, 0.4684], ["O", 0.2638, 0.0331, 0.948], ["Zr", 0.0488, 0.0726, 0.6523], ["O", 0.7553, 0.81, 0.5435], ["O", 0.8585, 0.7828, 0.9703], ["Zr", 0.5689, 0.126, 0.69], ["O", 0.0873, 0.7173, 0.9615], ["Zr", 0.19, 0.8196, 0.6885], ["O", 0.3722, 0.944, 0.8199], ["O", 0.9131, 0.6606, 0.6131], ["O", 0.5391, 0.8299, 0.6014], ["O", 0.2821, 0.7702, 0.6312], ["O", 0.6945, 0.1761, 0.641], ["Zr", 0.9667, 0.1486, 0.906], ["Ge", 0.0898, 0.1564, 0.4889], ["Ge", 0.9437, 0.5047, 0.606], ["O", 0.5909, 0.9768, 0.7885], ["O", 0.3965, 0.464, 0.5766], ["O", 0.774, 0.0783, 0.8665], ["O", 0.7144, 0.1734, 0.4524], ["O", 0.1377, 0.3176, 0.8071], ["O", 0.8521, 0.2926, 0.9045], ["O", 0.9578, 0.2237, 0.7622], ["O", 0.8862, 0.5525, 0.7896], ["Zr", 0.0977, 0.776, 0.9038], ["O", 0.9829, 0.4702, 0.5551], ["O", 0.2566, 0.1274, 0.7875], ["Zr", 0.1592, 0.4537, 0.8942], ["Zr", 0.9167, 0.7988, 0.5739], ["Zr", 0.6968, 0.8185, 0.7794], ["O", 0.9631, 0.244, 0.5022], ["O", 0.3168, 0.6511, 0.8], ["O", 0.5104, 0.5798, 0.6349]]}, "definitions": "The barrier for holes is the channel's valence edge less the insulator's, and that for electrons is the insulator's conduction edge less the channel's. By our own rule, the glass's valence edge passes over one filled level for every 20 anions, which in oxides usually puts it 0.2 to 0.7 eV under the highest, and with nitrogen can put it further. Its conduction edge passes over up to as many empty levels that are spread over fewer than ten atoms.", "run_times": ["r²SCAN and HSE06 on the channel's crystal in our DFT code (8 atoms): 26 s on 16 vCPUs (Intel Xeon).", "melt, quench and vibrations of the glass with PET-MAD, 6 runs (105 atoms): 1,960 to 2,184 s each on 4 vCPUs (AMD EPYC).", "r²SCAN relaxation of the glass in our DFT code, 6 runs (105 atoms): 187 to 581 s each on 16 vCPUs (AMD EPYC, Intel Xeon).", "levels of the glass in our DFT code, once with HSE06 and twice with dielectric-dependent PBE0, 6 runs (105 atoms): 316 to 490 s each on 16 vCPUs (AMD EPYC).", "melt and quench of the insulator on the channel with PET-MAD, 10 runs (224 atoms): 482 to 1,218 s each on 16 vCPUs (AMD EPYC, Intel Xeon).", "r²SCAN relaxation of the stack in our DFT code, 10 runs (224 atoms): 126 to 474 s each on 16 vCPUs (AMD EPYC, Intel Xeon)."]}